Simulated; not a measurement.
{"formula": "WNi2Ir2", "space_group": "C2/m", "property": "optical response and colour of a metal", "method": {"name": "r²SCAN", "program": "dft", "known_error": "In our tests on 21 metals, its reflectance near 633 nm missed the measured one by 4 percentage points in the median, but by 19 to 28 in copper, TiN and AuAl₂, and in an earlier test by 38 in VN."}, "notes": ["The spectrum is that of independent particles, without local fields or spin–orbit coupling. The free electrons' damping isn't calculated, but taken as 0.1 eV. The transitions between bands are smeared by 0.1 eV, and their lifetimes, which would smooth peaks and dips, are left out.", "A reflectance is a flat surface's at normal incidence, and the colour is that of its mirror reflection in daylight. They and ε are means over polarisations. The film is free-standing and has that mean ε, and the sunlight is AM1.5G. The sphere is far smaller than the wavelength, and a value for a range is a mean over photon energy. The dip is the lowest clear local minimum from 390 to 750 nm, and its place is only rough.", "These are the figures of the magnetic order that is given, and can change much with that order. The plasma energy and colour can be far off if the moments are false.", "The lowest plasmon is taken as the first energy at which ε₁ rises through zero with an ε₂ under 2, or under 5 if that zero is sharp."], "caution": "The crystal's structure or ground state is in some doubt; see the notes after the results.", "values": {"unscreened_plasma_energy_of_free_electrons_eV": 4.49, "least_unscreened_plasma_energy_over_polarisations_eV": 4.08, "polarisation_of_plasmon_and_onset": "in the direction in which the crystal conducts best", "lowest_plasmon_eV": null, "interband_onset_eV": null, "reflectance_percent": {"450 nm": 61, "550 nm": 59, "633 nm": 61, "650 nm": 62}, "permittivity_at_633_nm": {"ε1": 1.6, "ε2": 35}, "dip_in_reflectance": {"wavelength_nm": 520, "reflectance_percent": 59}, "interband_ε2": {"0.5 eV": 105, "0.75 eV": 60, "1 eV": 44, "1.25 eV": 38, "1.5 eV": 37, "2 eV": 34, "3 eV": 30, "5 eV": 10}, "colour_CIELAB": {"L*": 82, "a*": 2, "b*": -1, "C*": 2}, "sunlight_absorbed_by_an_opaque_piece_percent": 36, "daylight_through_a_10_nm_film_percent": 13, "width_of_hyperbolic_range_eV": 0.0, "absorption_of_a_small_sphere_in_water_um2_per_um3": {"400 to 700 nm": 8.0, "700 to 1350 nm": 3.5}, "mean_interband_ε2_from_800_to_2500_nm": 51}, "structure": {"cell": {"a": 8.346, "b": 3.714, "c": 5.875, "beta": 134.08}, "sites": [["W", "2a", 0, 0, 0], ["Ni", "4i", 0.2022, 0, 0.8109], ["Ir", "4i", 0.4031, 0, 0.6012]], "relaxed_in": "r²SCAN", "starting_structure": "a calculated one from the Alexandria database"}, "ground_state": {"method": "r²SCAN", "program": "dft", "energy_above_hull_meV_per_atom": 105, "magnetic_order": "ferromagnetic", "kind_of_order_is_decided_in_this_method": false}, "notes_on_the_results": {"notes": ["The free electrons' plasma energy is 4.49 eV (5.0 at 16° from a, 4.3 along b and 4.1 at 28° from c). The plasmon is given for light polarised in the direction in which the crystal conducts best. That polarisation's ε₁ first rises through zero at 2.05 eV, but with an ε₂ of 33 that is too damped to count as a plasmon. That polarisation has no plasmon up to 24 eV.", "For light polarised in the direction in which the crystal conducts best, the ε₂ of the transitions between bands is already over 1 at 0.3 eV, the lowest energy that is looked at, so no onset is given.", "At 633 nm, by axis, ε is −0.30 + 38i along a, 2.1 + 31i perpendicular to the ab plane and 2.9 + 36i along b. Depending on the polarisation, the reflectance runs from 58 to 64%, a contrast of 6 points.", "The absorption of a small sphere of it in water has no strong, clear peak between 0.5 and 5 eV, but rises to 49 μm² per μm³ by 5 eV. The sphere's plasmon needs ε₁ near −3.5 and a small ε₂.", "From 1.13 eV to 3.08 eV, ε₁ is negative for one polarisation and positive for another. But to count as hyperbolic it has to be larger in size than ε₂ in both, and no such range is 0.05 eV wide. Within that stretch it comes nearest at 2.71 eV, where ε is −7.6 + 31i along a and 7.1 + 30i perpendicular to the ab plane.", "The remaining notes are on the crystal's structure and ground state.", "The magnetic order is undecided, since the lowest states are too close to rank with confidence. DFT often gives a metal weak moments that the real one lacks, so this one's may not be real.", "Spin–orbit coupling takes the ground state's largest spin moment from 0.29 to 0.20 μB."]}, "run_times": {"this_property": ["r²SCAN single point with independent-particle optics (5 atoms, 1,296 k-points, 324-point k-mesh for the optics, 90 bands, k·p interpolation between the k-points, spin-polarised): 54 s on 16 vCPUs (Intel Xeon)."]}}